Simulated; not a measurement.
{"material": "Zr₂Ga on GaAs(001)", "family": "metallic compounds on III–V and II–VI semiconductors", "design": {"semiconductor": "GaAs", "face": "(001)", "contact": "Zr2Ga"}, "name": "Zr₂Ga on GaAs(001)", "semiconductor": "GaAs", "semiconductor_face": "(001)", "contact": "Zr2Ga", "contact_structure": "relaxed from COD 1524521", "contact_space_group": "I4/mcm", "spin": "none, so any magnetic order is left out", "terminating_element": null, "segregated_element": null, "method": "Periodic cells of alternating semiconductor and contact, each with two interfaces and its own orientation of the contact, which takes the strain. The learned potential PET-MAD chose each cell's endings and arrangement. Our DFT code then relaxed all but the semiconductor's middle in r²SCAN (PAW, 480 eV). A barrier joins r²SCAN's Fermi level to the bulk's HSE06 band edges through the electrostatic potential in that middle, with spin–orbit coupling in the valence edge. It and the interface energy are means of the cell's two interfaces. The interface energy is against the bulk semiconductor and the strained contact, whose strain energy is the learned potential's, at the chemical potentials given, which are in the middle of any range that is left free, and against the pure element for any added atoms. That with no reservoir has each cell at the potentials that favour it least, of those that the two crystals allow. A relaxation has settled once its forces are under 0.12 eV/Å and the next step promises under 0.03 eV, or once they are under 0.35 eV/Å and two steps have gained under 0.03 eV.", "check_against_measurements": {"summary": "This method failed its comparison with measurements on such contacts. Against 47 published barriers of cleanly laid contacts on III–V crystals, nearly all pure metals and two on an antimony-covered face, it was 0.30 eV off (root mean square), and 0.19 eV too low on average. The difference between two contacts on one crystal was 0.22 eV off, which is worse than the 0.17 eV of predicting none, though the difference between two semiconductors under one metal did beat that. These compounds, the ordered alloys and interface energies are unchecked. So these values are this method's, and aren't known to be a real contact's.", "properties": {}}, "notes": ["arsenic's chemical potential is against its layers as r²SCAN relaxed them, which lie much further apart than in grey arsenic", "every interface is clean and at 0 K; the search lets the outer 3 to 4 Å of each crystal mix, which for a reactive metal can take up most or all of the contact, as that may be only 11 Å thick", "the search is short and can miss the lowest arrangement, and the barriers have no image lowering or band bending", "the k-mesh is shifted to leave out the zone's centre, so states at a band's very edge aren't sampled; a negative barrier means that the Fermi level lies in the band, and its size is rough", "VASP supplied the band edges' small steps from the k-mesh to the true extrema, and the spin–orbit shift"], "caution": "Some of these results are doubtful; see the notes after them.", "electron_barrier_eV": 0.59, "hole_barrier_eV": 0.64, "hse06_band_gap_eV": 1.23, "interface_energy_J_per_m2": -0.13, "interface_energy_with_no_reservoir_J_per_m2": 0.3, "values_are": "means over the cells", "cells_without_a_result": 0, "barrier_standard_error_eV": 0.1, "barrier_standard_error_is": "from the 0.14 eV by which such a contact's cells usually scatter", "chemical_potentials_against_the_elements_eV": {"Ga": -0.45, "As": -0.45, "Zr": -0.58}, "cells": [{"contact_face": "(110)", "contact_strains_percent": [3.8, 0.2], "area_angstrom2": 80.4, "formula": "As46Ga58Zr43", "electron_barrier_eV": 0.58, "hole_barrier_eV": 0.64, "interface_energy_J_per_m2": -0.08, "rough_electron_barriers_at_the_semiconductors_upper_and_lower_faces_from_the_field_in_its_middle_eV": [0.48, 0.69], "k_mesh": [6, 2, 1], "largest_force_eV_per_angstrom": 0.048, "relaxation_settled": true, "thickest_mixed_layer_angstrom": 3.7, "contact_atoms": 61, "contact_atoms_over_3.6_angstrom_from_the_semiconductors": 32, "structure_from_the_learned_potential": {"lattice_angstrom": [[4.01, 4.01, 0.0], [-12.029, 8.019, 0.0], [3.394, -2.637, 40.114]], "species": ["Zr", "Zr", "Zr", "Ga", "Ga", "Ga", "Ga", "Ga", "Ga", "Zr", "Zr", "Zr", "As", "As", "Zr", "Zr", "Zr", "Zr", "Zr", "As", "As", "As", "Zr", "As", "Ga", "Ga", "Ga", "Ga", "Ga", "As", "As", "As", "As", "As", "Ga", "Ga", "Ga", "Ga", "Ga", "As", "As", "As", "As", "As", "Ga", "Ga", "Ga", "Ga", "Ga", "As", "As", "As", "As", "As", "Ga", "Ga", "Ga", "Ga", "Ga", "As", "As", "As", "As", "As", "Ga", "Ga", "Ga", "Ga", "Ga", "As", "As", "As", "As", "As", "Ga", "Ga", "Ga", "Ga", "Ga", "As", "As", "As", "As", "As", "Ga", "Ga", "Ga", "Ga", "Ga", "As", "As", "As", "As", "As", "Ga", "Ga", "Zr", "Ga", "Ga", "As", "Zr", "As", "As", "As", "Ga", "Zr", "Zr", "Zr", "Zr", "Zr", "As", "Zr", "Zr", "Zr", "Ga", "Ga", "Ga", "Ga", "Ga", "Ga", "Zr", "Zr", "Zr", "Zr", "Zr", "Zr", "Zr", "Zr", "Zr", "Zr", "Zr", "Zr", "Ga", "Ga", "Ga", "Ga", "Ga", "Ga", "Zr", "Zr", "Zr", "Zr", "Zr", "Zr", "Zr", "Zr", "Zr"], "cartesian_positions_angstrom": [[-5.559, 4.762, -16.385], [-6.786, 10.16, -16.153], [0.13, 3.583, -16.178], [-1.805, 1.619, -15.649], [-3.546, 6.738, -15.43], [-6.134, 7.447, -15.275], [-0.976, 6.116, -15.296], [-8.758, 8.097, -15.104], [0.688, 0.832, -15.124], [-3.043, 4.066, -14.717], [-4.194, 9.39, -14.531], [-9.231, 10.798, -14.303], [1.064, 4.725, -13.594], [-5.723, 4.605, -13.499], [-0.648, 2.534, -13.164], [-10.391, 7.684, -12.647], [-6.872, 7.761, -12.615], [-3.853, 6.648, -12.535], [-0.478, 6.447, -12.279], [-2.373, 4.357, -12.117], [-4.525, 9.551, -11.846], [-8.373, 9.769, -11.679], [2.043, 3.842, -11.268], [0.17, 1.518, -10.94], [-5.478, 6.168, -10.245], [-2.538, 2.385, -10.165], [-6.162, 9.95, -10.039], [-2.647, 6.176, -9.979], [-9.967, 9.8, -9.421], [-5.94, 4.168, -8.704], [-6.029, 7.981, -8.603], [-2.082, 4.162, -8.569], [2.004, 4.04, -8.467], [-9.956, 7.742, -8.332], [-3.943, 8.086, -7.22], [-4.052, 4.044, -7.116], [-0.071, 4.025, -7.121], [-12.042, 7.999, -7.026], [-7.898, 7.937, -7.012], [-0.01, 2.019, -5.68], [-7.997, 5.959, -5.641], [-8.022, 9.986, -5.658], [-0.011, 6.032, -5.696], [-4.007, 6.072, -5.727], [-6.015, 10.024, -4.253], [-2.005, 6.015, -4.253], [-6.015, 6.015, -4.253], [2.005, 2.005, -4.253], [-2.005, 2.005, -4.253], [-10.024, 8.019, -2.835], [-6.015, 4.01, -2.835], [-6.015, 8.019, -2.835], [2.005, 4.01, -2.835], [-2.005, 4.01, -2.835], [-4.01, 8.019, -1.418], [0.0, 4.01, -1.418], [-4.01, 4.01, -1.418], [-8.019, 8.019, -1.418], [0.0, 0.0, -1.418], [-8.019, 6.015, 0.0], [0.0, 6.015, 0.0], [-4.01, 6.015, 0.0], [-8.019, 10.024, 0.0], [0.0, 2.005, 0.0], [-2.005, 6.015, 1.418], [2.005, 2.005, 1.418], [-2.005, 2.005, 1.418], [-6.015, 6.015, 1.418], [-6.015, 10.024, 1.418], [-2.005, 8.019, 2.835], [2.005, 4.01, 2.835], [-2.005, 4.01, 2.835], [-6.015, 8.019, 2.835], [-10.024, 8.019, 2.835], [0.0, 4.01, 4.253], [-8.019, 8.019, 4.253], [0.0, 0.0, 4.253], [-4.01, 4.01, 4.253], [-4.01, 8.019, 4.253], [-0.002, 6.001, 5.668], [-8.052, 10.053, 5.666], [0.046, 2.003, 5.686], [-4.014, 5.981, 5.649], [-8.051, 6.039, 5.73], [-2.028, 5.921, 7.046], [-1.993, 1.867, 7.035], [-5.975, 6.058, 7.091], [-6.124, 10.147, 7.132], [-9.975, 10.068, 7.173], [-5.97, 8.095, 8.482], [-1.781, 3.875, 8.491], [-6.021, 3.918, 8.459], [-10.174, 8.12, 8.69], [2.111, 4.077, 8.761], [-4.0, 8.988, 9.658], [-8.009, 7.511, 9.672], [0.031, 1.943, 9.865], [-3.82, 3.405, 9.624], [0.131, 4.82, 10.232], [-4.444, 5.461, 11.006], [-2.028, 6.842, 11.194], [-7.763, 8.749, 11.867], [-1.781, 1.85, 11.971], [-3.878, 8.466, 12.088], [-10.315, 9.161, 12.128], [3.533, 3.496, 12.642], [0.336, 3.492, 12.797], [-5.621, 10.255, 12.767], [-6.159, 6.658, 12.849], [-3.384, 4.124, 12.969], [-1.006, 5.962, 13.574], [-3.216, 7.43, 14.492], [-8.696, 8.786, 14.497], [-2.197, 1.956, 14.683], [-5.234, 5.471, 15.184], [-6.782, 10.802, 15.203], [-7.956, 6.169, 15.192], [2.479, 3.365, 15.264], [-0.174, 3.956, 15.506], [-2.749, 4.713, 15.592], [-5.95, 8.161, 16.132], [0.526, 1.341, 16.23], [-0.745, 6.758, 16.378], [-9.179, 7.371, 17.612], [-3.834, 6.115, 17.731], [1.497, 4.649, 17.729], [-6.918, 4.946, 17.611], [-1.66, 3.501, 17.82], [-8.301, 10.214, 17.629], [-6.023, 8.161, 19.145], [-0.75, 6.81, 19.276], [0.592, 1.41, 19.22], [-8.008, 6.16, 20.011], [-2.772, 4.814, 20.102], [2.603, 3.392, 20.027], [-6.695, 10.79, 20.05], [-5.396, 5.502, 20.09], [-0.07, 4.106, 20.119], [-8.693, 8.785, 20.944], [-3.381, 7.498, 20.974], [-2.094, 2.095, 20.902], [-11.961, 7.997, 22.381], [-6.422, 6.732, 22.529], [-1.229, 5.398, 22.448], [-5.474, 9.543, 22.402], [-4.381, 4.245, 22.502], [1.038, 2.839, 22.443]]}, "structure_relaxed_in_r2scan": {"lattice_angstrom": [[4.01, 4.01, 0.0], [-12.029, 8.019, 0.0], [3.356, -2.65, 40.023]], "species": ["Zr", "Zr", "Zr", "Ga", "Ga", "Ga", "Ga", "Ga", "Ga", "Zr", "Zr", "Zr", "As", "As", "Zr", "Zr", "Zr", "Zr", "Zr", "As", "As", "As", "Zr", "As", "Ga", "Ga", "Ga", "Ga", "Ga", "As", "As", "As", "As", "As", "Ga", "Ga", "Ga", "Ga", "Ga", "As", "As", "As", "As", "As", "Ga", "Ga", "Ga", "Ga", "Ga", "As", "As", "As", "As", "As", "Ga", "Ga", "Ga", "Ga", "Ga", "As", "As", "As", "As", "As", "Ga", "Ga", "Ga", "Ga", "Ga", "As", "As", "As", "As", "As", "Ga", "Ga", "Ga", "Ga", "Ga", "As", "As", "As", "As", "As", "Ga", "Ga", "Ga", "Ga", "Ga", "As", "As", "As", "As", "As", "Ga", "Ga", "Zr", "Ga", "Ga", "As", "Zr", "As", "As", "As", "Ga", "Zr", "Zr", "Zr", "Zr", "Zr", "As", "Zr", "Zr", "Zr", "Ga", "Ga", "Ga", "Ga", "Ga", "Ga", "Zr", "Zr", "Zr", "Zr", "Zr", "Zr", "Zr", "Zr", "Zr", "Zr", "Zr", "Zr", "Ga", "Ga", "Ga", "Ga", "Ga", "Ga", "Zr", "Zr", "Zr", "Zr", "Zr", "Zr", "Zr", "Zr", "Zr"], "cartesian_positions_angstrom": [[-5.494, 4.786, -16.428], [-6.742, 10.141, -16.084], [0.037, 3.494, -16.189], [-1.884, 1.534, -15.587], [-3.464, 6.754, -15.424], [-6.031, 7.453, -15.256], [-0.837, 6.121, -15.374], [-8.738, 8.076, -15.077], [0.657, 0.795, -15.1], [-2.973, 4.138, -14.8], [-4.087, 9.399, -14.543], [-9.264, 10.746, -14.289], [1.028, 4.588, -13.561], [-5.666, 4.456, -13.597], [-0.685, 2.438, -13.15], [-10.43, 7.632, -12.667], [-6.921, 7.887, -12.69], [-3.876, 6.681, -12.51], [-0.522, 6.328, -12.315], [-2.458, 4.273, -12.185], [-4.51, 9.561, -11.855], [-8.445, 9.789, -11.695], [1.997, 3.848, -11.213], [0.122, 1.546, -10.888], [-5.48, 6.16, -10.245], [-2.527, 2.428, -10.174], [-6.146, 9.944, -10.039], [-2.538, 6.284, -10.026], [-9.984, 9.811, -9.392], [-5.981, 4.23, -8.627], [-6.016, 7.981, -8.59], [-2.078, 4.219, -8.57], [2.002, 4.048, -8.423], [-9.961, 7.738, -8.328], [-3.963, 8.099, -7.18], [-4.051, 4.058, -7.118], [-0.087, 4.027, -7.115], [-12.037, 7.994, -7.012], [-7.894, 7.939, -7.024], [-0.008, 2.023, -5.67], [-8.006, 5.979, -5.622], [-8.023, 9.98, -5.652], [-0.011, 6.038, -5.689], [-4.008, 6.072, -5.702], [-6.015, 10.024, -4.253], [-2.005, 6.015, -4.253], [-6.015, 6.015, -4.253], [2.005, 2.005, -4.253], [-2.005, 2.005, -4.253], [-10.024, 8.019, -2.835], [-6.015, 4.01, -2.835], [-6.015, 8.019, -2.835], [2.005, 4.01, -2.835], [-2.005, 4.01, -2.835], [-4.01, 8.019, -1.418], [0.0, 4.01, -1.418], [-4.01, 4.01, -1.418], [-8.019, 8.019, -1.418], [0.0, 0.0, -1.418], [-8.019, 6.015, 0.0], [0.0, 6.015, 0.0], [-4.01, 6.015, 0.0], [-8.019, 10.024, 0.0], [0.0, 2.005, 0.0], [-2.005, 6.015, 1.418], [2.005, 2.005, 1.418], [-2.005, 2.005, 1.418], [-6.015, 6.015, 1.418], [-6.015, 10.024, 1.418], [-2.005, 8.019, 2.835], [2.005, 4.01, 2.835], [-2.005, 4.01, 2.835], [-6.015, 8.019, 2.835], [-10.024, 8.019, 2.835], [0.0, 4.01, 4.253], [-8.019, 8.019, 4.253], [0.0, 0.0, 4.253], [-4.01, 4.01, 4.253], [-4.01, 8.019, 4.253], [-0.016, 6.005, 5.673], [-8.046, 10.051, 5.665], [0.042, 2.003, 5.684], [-4.02, 5.988, 5.643], [-8.052, 6.04, 5.718], [-2.047, 5.931, 7.067], [-1.997, 1.869, 7.044], [-5.981, 6.056, 7.086], [-6.11, 10.149, 7.132], [-9.979, 10.06, 7.168], [-5.985, 8.089, 8.474], [-1.795, 3.881, 8.491], [-6.038, 3.941, 8.464], [-10.192, 8.131, 8.676], [2.101, 4.062, 8.776], [-4.015, 8.971, 9.66], [-8.021, 7.497, 9.682], [-0.043, 1.884, 9.887], [-3.823, 3.41, 9.674], [0.109, 4.824, 10.199], [-4.471, 5.459, 11.07], [-2.027, 6.828, 11.237], [-7.808, 8.736, 11.889], [-1.766, 1.859, 11.95], [-3.93, 8.433, 12.091], [-10.357, 9.196, 12.152], [3.496, 3.453, 12.581], [0.304, 3.616, 12.773], [-5.622, 10.27, 12.764], [-6.214, 6.674, 12.89], [-3.395, 4.068, 12.982], [-1.058, 5.947, 13.593], [-3.229, 7.407, 14.474], [-8.596, 8.779, 14.547], [-2.134, 1.976, 14.668], [-5.227, 5.432, 15.185], [-6.749, 10.801, 15.208], [-7.952, 6.133, 15.193], [2.52, 3.372, 15.232], [-0.135, 3.977, 15.525], [-2.724, 4.701, 15.608], [-5.954, 8.138, 16.11], [0.568, 1.354, 16.165], [-0.724, 6.761, 16.336], [-9.154, 7.342, 17.616], [-3.83, 6.098, 17.735], [1.535, 4.656, 17.687], [-6.878, 4.936, 17.603], [-1.61, 3.504, 17.824], [-8.268, 10.198, 17.594], [-6.014, 8.151, 19.106], [-0.735, 6.805, 19.228], [0.613, 1.423, 19.146], [-7.999, 6.131, 19.976], [-2.746, 4.812, 20.073], [2.642, 3.392, 19.952], [-6.691, 10.788, 19.99], [-5.391, 5.495, 20.065], [-0.026, 4.126, 20.054], [-8.684, 8.774, 20.875], [-3.361, 7.477, 20.948], [-2.033, 2.103, 20.826], [-11.887, 7.993, 22.295], [-6.495, 6.679, 22.471], [-1.176, 5.412, 22.373], [-5.505, 9.51, 22.324], [-4.324, 4.274, 22.436], [1.105, 2.85, 22.326]]}}, {"contact_face": "(110)", "contact_strains_percent": [4.4, -0.3], "area_angstrom2": 80.4, "formula": "As46Ga58Zr43", "electron_barrier_eV": 0.59, "hole_barrier_eV": 0.63, "interface_energy_J_per_m2": -0.18, "k_mesh": [6, 2, 1], "largest_force_eV_per_angstrom": 0.073, "relaxation_settled": true, "thickest_mixed_layer_angstrom": 2.9, "contact_atoms": 61, "contact_atoms_over_3.6_angstrom_from_the_semiconductors": 35, "structure_from_the_learned_potential": {"lattice_angstrom": [[4.01, 4.01, 0.0], [-12.029, 8.019, 0.0], [1.094, -4.055, 39.739]], "species": ["Zr", "Zr", "Zr", "Ga", "Ga", "Ga", "Ga", "Ga", "Ga", "Zr", "Zr", "Zr", "As", "Zr", "Zr", "As", "Zr", "Zr", "Zr", "As", "As", "As", "As", "Zr", "Ga", "Ga", "Ga", "Ga", "Ga", "As", "As", "As", "As", "As", "Ga", "Ga", "Ga", "Ga", "Ga", "As", "As", "As", "As", "As", "Ga", "Ga", "Ga", "Ga", "Ga", "As", "As", "As", "As", "As", "Ga", "Ga", "Ga", "Ga", "Ga", "As", "As", "As", "As", "As", "Ga", "Ga", "Ga", "Ga", "Ga", "As", "As", "As", "As", "As", "Ga", "Ga", "Ga", "Ga", "Ga", "As", "As", "As", "As", "As", "Ga", "Ga", "Ga", "Ga", "Ga", "As", "As", "As", "As", "As", "Ga", "Ga", "Zr", "Zr", "Ga", "Ga", "Ga", "As", "As", "As", "As", "Zr", "Zr", "Zr", "As", "Zr", "Zr", "Zr", "Zr", "Zr", "Ga", "Ga", "Ga", "Ga", "Ga", "Ga", "Zr", "Zr", "Zr", "Zr", "Zr", "Zr", "Zr", "Zr", "Zr", "Zr", "Zr", "Zr", "Ga", "Ga", "Ga", "Ga", "Ga", "Ga", "Zr", "Zr", "Zr", "Zr", "Zr", "Zr", "Zr", "Zr", "Zr"], "cartesian_positions_angstrom": [[0.583, 2.629, -16.084], [-4.853, 3.997, -15.989], [-6.126, 9.274, -15.915], [-0.171, 5.3, -15.232], [-10.736, 8.025, -15.14], [-2.175, 3.407, -15.104], [-8.79, 10.011, -15.122], [-5.519, 6.596, -15.005], [-3.5, 8.635, -14.992], [-2.865, 6.044, -14.255], [2.495, 4.663, -14.213], [-8.106, 7.313, -14.122], [-0.164, 3.106, -13.443], [-7.01, 10.411, -12.927], [-5.654, 4.738, -12.843], [-0.496, 6.215, -12.783], [-10.234, 9.582, -12.719], [-5.164, 8.087, -12.626], [-2.38, 3.827, -12.053], [3.305, 3.92, -11.761], [-7.616, 6.027, -11.516], [-8.213, 8.406, -11.509], [-3.658, 6.164, -11.47], [0.759, 4.292, -11.091], [-6.113, 9.934, -10.218], [-1.385, 2.152, -9.985], [-1.503, 5.912, -9.95], [-5.73, 6.015, -9.87], [1.383, 1.882, -9.853], [-5.891, 3.95, -8.574], [-5.95, 8.061, -8.567], [-10.08, 7.904, -8.578], [-2.007, 4.03, -8.432], [1.935, 4.047, -8.521], [-8.033, 8.0, -7.163], [-3.947, 8.02, -7.14], [-8.026, 11.979, -7.115], [-3.99, 4.022, -7.033], [-0.013, 4.058, -7.032], [0.002, 1.988, -5.696], [-8.005, 6.008, -5.71], [-8.032, 9.985, -5.694], [-0.001, 6.039, -5.625], [-4.004, 6.044, -5.673], [-6.015, 10.024, -4.253], [-2.005, 6.015, -4.253], [-6.015, 6.015, -4.253], [2.005, 2.005, -4.253], [-2.005, 2.005, -4.253], [-10.024, 8.019, -2.835], [-6.015, 4.01, -2.835], [-6.015, 8.019, -2.835], [2.005, 4.01, -2.835], [-2.005, 4.01, -2.835], [-4.01, 8.019, -1.418], [0.0, 4.01, -1.418], [-4.01, 4.01, -1.418], [-8.019, 8.019, -1.418], [0.0, 0.0, -1.418], [-8.019, 6.015, 0.0], [0.0, 6.015, 0.0], [-4.01, 6.015, 0.0], [-8.019, 10.024, 0.0], [0.0, 2.005, 0.0], [-2.005, 6.015, 1.418], [2.005, 2.005, 1.418], [-2.005, 2.005, 1.418], [-6.015, 6.015, 1.418], [-6.015, 10.024, 1.418], [-2.005, 8.019, 2.835], [2.005, 4.01, 2.835], [-2.005, 4.01, 2.835], [-6.015, 8.019, 2.835], [-10.024, 8.019, 2.835], [0.0, 4.01, 4.253], [-8.019, 8.019, 4.253], [0.0, 0.0, 4.253], [-4.01, 4.01, 4.253], [-4.01, 8.019, 4.253], [-0.052, 6.038, 5.646], [-8.003, 10.014, 5.674], [-0.048, 1.977, 5.642], [-3.953, 6.021, 5.742], [-8.006, 6.026, 5.71], [-10.048, 9.853, 6.978], [-2.088, 2.135, 7.026], [-6.028, 9.931, 7.119], [-5.969, 6.064, 7.135], [-1.934, 6.007, 7.241], [1.816, 3.971, 8.267], [-5.985, 4.108, 8.661], [-9.978, 8.006, 8.623], [-1.744, 3.904, 8.674], [-6.011, 8.06, 8.773], [-8.168, 11.427, 9.608], [-3.824, 4.635, 9.781], [-8.026, 6.054, 9.885], [0.402, 2.367, 10.091], [-3.859, 7.141, 10.235], [-8.167, 8.95, 10.276], [2.039, 5.067, 10.51], [-6.169, 6.226, 11.817], [-5.997, 10.094, 11.835], [0.157, 4.217, 11.988], [-3.672, 3.899, 12.131], [-8.815, 11.037, 12.306], [-1.764, 5.985, 12.789], [-4.176, 8.367, 12.79], [-10.84, 9.167, 12.873], [-7.871, 7.961, 12.922], [-1.816, 2.196, 13.066], [-5.058, 5.236, 14.083], [-6.39, 10.632, 14.458], [0.407, 3.874, 14.641], [-2.304, 4.496, 15.155], [-5.76, 7.916, 15.118], [-0.267, 6.56, 15.163], [-7.723, 5.959, 15.121], [3.033, 3.346, 15.255], [0.902, 1.236, 15.386], [-3.016, 7.223, 15.788], [-8.354, 8.6, 16.138], [-1.738, 1.944, 16.331], [-11.393, 7.603, 17.612], [-6.071, 6.293, 17.484], [-0.749, 4.987, 17.629], [1.39, 2.918, 17.631], [-5.313, 9.529, 17.552], [-3.992, 4.23, 17.507], [-8.355, 8.597, 19.049], [-3.033, 7.262, 18.936], [-1.706, 1.934, 19.159], [2.992, 3.239, 19.976], [-7.659, 5.914, 19.878], [-2.391, 4.628, 19.938], [1.01, 1.265, 19.981], [-5.672, 7.897, 19.887], [-0.403, 6.627, 19.937], [0.304, 3.941, 20.834], [-6.34, 10.593, 20.745], [-5.029, 5.257, 20.801], [-9.348, 9.657, 22.36], [-4.035, 8.331, 22.242], [-2.79, 2.976, 22.311], [-0.69, 0.898, 22.294], [-7.292, 7.562, 22.266], [-2.01, 6.211, 22.343]]}, "structure_relaxed_in_r2scan": {"lattice_angstrom": [[4.01, 4.01, 0.0], [-12.029, 8.019, 0.0], [1.028, -4.03, 39.615]], "species": ["Zr", "Zr", "Zr", "Ga", "Ga", "Ga", "Ga", "Ga", "Ga", "Zr", "Zr", "Zr", "As", "Zr", "Zr", "As", "Zr", "Zr", "Zr", "As", "As", "As", "As", "Zr", "Ga", "Ga", "Ga", "Ga", "Ga", "As", "As", "As", "As", "As", "Ga", "Ga", "Ga", "Ga", "Ga", "As", "As", "As", "As", "As", "Ga", "Ga", "Ga", "Ga", "Ga", "As", "As", "As", "As", "As", "Ga", "Ga", "Ga", "Ga", "Ga", "As", "As", "As", "As", "As", "Ga", "Ga", "Ga", "Ga", "Ga", "As", "As", "As", "As", "As", "Ga", "Ga", "Ga", "Ga", "Ga", "As", "As", "As", "As", "As", "Ga", "Ga", "Ga", "Ga", "Ga", "As", "As", "As", "As", "As", "Ga", "Ga", "Zr", "Zr", "Ga", "Ga", "Ga", "As", "As", "As", "As", "Zr", "Zr", "Zr", "As", "Zr", "Zr", "Zr", "Zr", "Zr", "Ga", "Ga", "Ga", "Ga", "Ga", "Ga", "Zr", "Zr", "Zr", "Zr", "Zr", "Zr", "Zr", "Zr", "Zr", "Zr", "Zr", "Zr", "Ga", "Ga", "Ga", "Ga", "Ga", "Ga", "Zr", "Zr", "Zr", "Zr", "Zr", "Zr", "Zr", "Zr", "Zr"], "cartesian_positions_angstrom": [[0.649, 2.66, -16.046], [-4.767, 4.013, -15.878], [-6.091, 9.308, -15.904], [-0.082, 5.311, -15.223], [-10.684, 8.055, -15.15], [-2.092, 3.414, -15.121], [-8.753, 9.978, -15.127], [-5.495, 6.628, -14.987], [-3.469, 8.663, -14.974], [-2.854, 6.066, -14.274], [2.63, 4.658, -14.277], [-8.081, 7.324, -14.091], [-0.222, 3.041, -13.405], [-6.974, 10.425, -12.936], [-5.646, 4.806, -12.795], [-0.535, 6.278, -12.843], [-10.206, 9.624, -12.742], [-5.16, 8.125, -12.591], [-2.402, 3.832, -11.998], [3.28, 3.887, -11.802], [-7.649, 6.017, -11.479], [-8.19, 8.43, -11.548], [-3.632, 6.188, -11.45], [0.737, 4.316, -11.148], [-6.128, 9.969, -10.174], [-1.46, 2.182, -9.899], [-1.443, 5.886, -9.906], [-5.681, 5.954, -9.886], [1.306, 1.925, -9.862], [-5.9, 3.925, -8.545], [-5.954, 8.026, -8.594], [-10.087, 7.944, -8.575], [-2.04, 4.038, -8.36], [1.954, 4.059, -8.514], [-8.027, 7.997, -7.172], [-3.963, 8.023, -7.141], [-8.029, 11.97, -7.102], [-4.015, 4.017, -6.987], [0.004, 4.053, -7.028], [0.002, 1.98, -5.686], [-8.008, 6.014, -5.708], [-8.028, 9.977, -5.687], [-0.005, 6.025, -5.604], [-4.013, 6.055, -5.659], [-6.015, 10.024, -4.253], [-2.005, 6.015, -4.253], [-6.015, 6.015, -4.253], [2.005, 2.005, -4.253], [-2.005, 2.005, -4.253], [-10.024, 8.019, -2.835], [-6.015, 4.01, -2.835], [-6.015, 8.019, -2.835], [2.005, 4.01, -2.835], [-2.005, 4.01, -2.835], [-4.01, 8.019, -1.418], [0.0, 4.01, -1.418], [-4.01, 4.01, -1.418], [-8.019, 8.019, -1.418], [0.0, 0.0, -1.418], [-8.019, 6.015, 0.0], [0.0, 6.015, 0.0], [-4.01, 6.015, 0.0], [-8.019, 10.024, 0.0], [0.0, 2.005, 0.0], [-2.005, 6.015, 1.418], [2.005, 2.005, 1.418], [-2.005, 2.005, 1.418], [-6.015, 6.015, 1.418], [-6.015, 10.024, 1.418], [-2.005, 8.019, 2.835], [2.005, 4.01, 2.835], [-2.005, 4.01, 2.835], [-6.015, 8.019, 2.835], [-10.024, 8.019, 2.835], [0.0, 4.01, 4.253], [-8.019, 8.019, 4.253], [0.0, 0.0, 4.253], [-4.01, 4.01, 4.253], [-4.01, 8.019, 4.253], [-0.057, 6.029, 5.651], [-8.007, 10.012, 5.66], [-0.071, 1.975, 5.634], [-3.945, 6.015, 5.733], [-8.004, 6.021, 5.699], [-10.067, 9.864, 6.966], [-2.096, 2.079, 7.055], [-6.022, 9.926, 7.106], [-5.966, 6.042, 7.124], [-1.935, 5.968, 7.263], [1.825, 3.923, 8.294], [-5.992, 4.09, 8.65], [-9.974, 7.991, 8.589], [-1.754, 3.856, 8.691], [-5.987, 8.041, 8.752], [-8.128, 11.395, 9.61], [-3.839, 4.627, 9.805], [-8.024, 6.017, 9.924], [0.397, 2.358, 10.206], [-3.883, 7.121, 10.269], [-8.116, 8.906, 10.23], [2.122, 4.929, 10.586], [-6.196, 6.155, 11.813], [-5.983, 10.063, 11.847], [0.119, 4.28, 12.034], [-3.664, 3.943, 12.215], [-8.751, 11.01, 12.352], [-1.785, 6.047, 12.808], [-4.156, 8.366, 12.832], [-10.746, 9.15, 12.868], [-7.814, 7.972, 12.916], [-1.776, 2.234, 13.1], [-5.068, 5.323, 14.122], [-6.372, 10.668, 14.472], [0.415, 3.916, 14.671], [-2.325, 4.552, 15.151], [-5.783, 7.951, 15.134], [-0.268, 6.635, 15.15], [-7.71, 6.019, 15.134], [3.034, 3.409, 15.242], [0.863, 1.294, 15.37], [-3.018, 7.293, 15.834], [-8.363, 8.671, 16.108], [-1.76, 2.009, 16.318], [-11.378, 7.631, 17.589], [-6.051, 6.319, 17.47], [-0.755, 5.03, 17.593], [1.393, 2.959, 17.593], [-5.316, 9.564, 17.504], [-4.002, 4.262, 17.478], [-8.373, 8.626, 18.985], [-3.034, 7.298, 18.915], [-1.707, 1.97, 19.083], [2.988, 3.284, 19.912], [-7.669, 5.952, 19.818], [-2.393, 4.65, 19.883], [0.998, 1.302, 19.91], [-5.688, 7.931, 19.826], [-0.392, 6.653, 19.884], [0.296, 3.963, 20.78], [-6.346, 10.626, 20.693], [-5.036, 5.282, 20.746], [-9.366, 9.667, 22.256], [-4.039, 8.336, 22.14], [-2.795, 3.016, 22.237], [-0.694, 0.963, 22.184], [-7.288, 7.582, 22.182], [-2.025, 6.256, 22.258]]}}], "notes_on_the_results": {"notes": ["in all of its cells the two crystals have mixed, so the interface isn't abrupt: the barrier there is that of the mixed layer found, and not of the contact's own crystal and face, and the interface energy includes the heat of that reaction, as far as this thin cell and short search let it go", "the search could add or remove atoms at the chemical potentials given, as if from a reservoir, and the interface energy includes what that gained; had the two crystals been their only source, with pure elements left over, the same cells would give 0.30 J/m², or less if those elements reacted in turn", "the calculated gap is 0.2 to 0.4 eV narrower than the measured one"]}, "run_times": ["structure search with the learned potential PET-MAD, 3 runs (143 to 147 atoms): 723 to 999 s each on 16 vCPUs (AMD EPYC).", "r²SCAN relaxation in our DFT code, 2 runs (147 atoms): 232 to 269 s each on 16 vCPUs (AMD EPYC).", "r²SCAN single point in our DFT code (147 atoms): 361 s on 60 vCPUs (Intel Xeon).", "r²SCAN single point in our DFT code (147 atoms): 228 s on 60 vCPUs (Intel Xeon)."]}